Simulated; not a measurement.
{"step": "Al(CH3)2F* → Al(CH3)2* + F*", "face": "Pt(111)", "about": "Part of a network of reactions for the thermal atomic layer deposition of Pt on itself. The slab was cut from the crystal at rev-vdW-DF2's lattice (a = 3.954 Å), and is 6.8 Å thick, with its lowest 50% of atoms held. In rev-vdW-DF2's tests of this slab with Cl, CO and an adatom, a finer k-mesh than the energies' moved an energy of adsorption by up to 0.02 eV (1.5%), a wider cell (where the site was the same) by 0.03 eV (1.7%), and more held layers by 0.04 eV (2.7%), where the percentages are of those energies' mean size.", "method": "Plane-wave PAW DFT in our DFT code. rev-vdW-DF2 made the structures and vibrations, from starts that learned potentials proposed, and r²SCAN+rVV10, optB88-vdW and RPBE are single points on those structures. optB88-vdW is close kin to rev-vdW-DF2, so their agreement shows little, and RPBE has no dispersion, so it binds large fragments too weakly. A star marks what is adsorbed. Each fragment is alone in its cell on a clean face, where a film that grows is crowded and rough. Energies are electronic, with no zero-point energy unless they say so. The slab is Pt76, with its lowest 38 atoms held, in a cell of 1.29 nm² by 25 Å, with a dipole correction. Its k-mesh is 2×2 shifted for structures and 3×3 shifted for energies, which are extrapolated from a Gaussian smearing of 0.2 eV. Each energy had a search for lower electronic states. rev-vdW-DF2's also tested for a magnet, and the other methods have spin only where it found one. Wavenumbers are with the slab held still, so by the reduced mass the stretch of a bond to one of its atoms is too low, by up to about half where that atom is much the lighter. Reactants and products are each at their lowest found, and apart, from runs that aren't among those timed here. Free molecules and solids were relaxed in rev-vdW-DF2 too, in cells and meshes of their own, and each method has one cutoff for them and the slab. Atoms count as bonded within 1.22 times the sum of their covalent radii plus 0.1 Å, and hollows of different stacking aren't told apart.", "search": "The learned potential PET-MAD began 18 scans and 40 guesses with the bonds half made, and refined the lowest, which it also tried at 24 other places. Another learned potential climbed from 32 copies of the lowest tops. A second search began from a low pose of Al(CH3)2F* that DFT had relaxed, and DFT also tried pulling that apart. DFT tried 4 of the lowest paths, and a lower one may exist. Moves between sites and conformers are taken to be faster than the step. One calculator jumped between all these structures, which is the likely cause of any warning on its trajectory's energy.", "known_errors": ["Against 15 barriers of small molecules on Ru, Rh, Ir and NiAl, derived from measurements (three are those of functionals that match molecular beams, one of them RPBE), the mean absolute error was 0.41 eV (46% of the mean size) in rev-vdW-DF2, 0.50 (55%) in r²SCAN+rVV10, 0.35 (39%) in optB88-vdW and 0.16 (18%) in RPBE. On average rev-vdW-DF2 put the 7 from the gas 0.56 eV (77%) too low, the 5 splittings on the surface 0.29 eV (31%) too low and the 3 recombinations 0.28 eV (22%) too high. In rev-vdW-DF2, 29 differences between them of over 0.2 eV (0.87 on average) were 58% off, and 86% had the right sign. So rev-vdW-DF2 missed our pass mark (0.2 eV and 25%, with differences under 50% off and 85% right in sign). RPBE met it. Trends between faces are barely tested. No measured case had a halogen, a precursor or a large ligand, or was on Mo or a silicide.", "In all 26 whole reactions that were checked against tabulated enthalpies (of metal halides, carbonyls and RuO₄), all four methods put the way from the gaseous precursor to the film too far uphill, by a mean 1.6 to 1.9 eV a molecule (47% to 57% of the mean size). Their spread doesn't show this error, and how it's shared among the steps is unknown.", "A random 162 steps were searched again on PET-MAD alone, about three times as hard and from another seed. In rev-vdW-DF2 its top was over 0.1 eV lower (about 14% of a typical barrier) in 24, and that much higher in 11. Only 10 of the lower ones were converged saddles that lead to the products, and those were at most 0.5 eV lower.", "As a test of the program alone, VASP made r²SCAN+rVV10 single points on the same structures for 1099 steps of smaller fragments without spin. Its barriers differed from our DFT code's by a mean 0.004 eV (0.6% of their mean size), and by at most 0.03."], "outcome": "The top is a saddle that was converged on DFT's forces, with a negative curvature along its mode. DFT relaxations from its two sides gave the structures before and after it. Those could stop at 0.05 eV/Å, so either may be a shelf and no true minimum.", "top_above_the_reactants_eV": {"rev-vdW-DF2": 1.65, "r²SCAN+rVV10": 1.78, "optB88-vdW": 1.63, "RPBE": 1.5, "range": "0.28 eV, 17% of their mean size (0.15 eV without RPBE)"}, "top_above_the_free_molecule_eV": {"rev-vdW-DF2": -0.71, "r²SCAN+rVV10": -1.14, "optB88-vdW": -0.67, "RPBE": 0.41, "range": "1.55 eV, 212% of their mean size (0.47 eV without RPBE)", "signs": "differ, but only by RPBE's"}, "rates": {"about": "By transition-state theory, at kT/h over the highest in free energy of the top and the two sides, with no tunnelling, diffusion or count of equivalent paths. Where two fragments meet, a constant is per site, and is to be multiplied by both coverages. The adsorbate's atoms vibrate harmonically on a rigid slab, with imaginary modes and those under 50 cm⁻¹ raised to that, which understates the entropy of what is loosely bound.", "°C": [200, 300, 400], "forward": {"rev-vdW-DF2_zero_point_change_to_the_top_eV": -0.04, "rev-vdW-DF2_prefactor_over_the_top_at_300_°C_per_s": "7.3e+12", "log10_rate_constant_per_s": {"rev-vdW-DF2": [-4.3, -1.3, 0.8], "r²SCAN+rVV10": [-5.7, -2.4, -0.1], "optB88-vdW": [-4.1, -1.1, 1.0], "RPBE": [-2.7, 0.0, 2.0], "range": [3.0, 2.4, 2.1], "range_without_RPBE": [1.6, 1.3, 1.1]}}, "from_the_gas": {"about": "Of an ideal gas that is trapped at every collision, and then either leaves or takes this step, on 15 sites a nm².", "collisions_per_site_and_s_at_10_Pa": [9300.0, 8400.0, 7800.0], "log10_chance_per_collision": {"rev-vdW-DF2": [0.0, -0.2, -0.5], "r²SCAN+rVV10": [0.0, 0.0, 0.0], "optB88-vdW": [0.0, -0.3, -0.8], "RPBE": [-10.4, -9.5, -8.8], "range": [10.4, 9.5, 8.8], "range_without_RPBE": [0.0, 0.3, 0.8]}}}, "in_rev-vdW-DF2": {"apart": {"Al(CH3)2F*": "Al to 3 Pt; C to 1 Pt (×2)", "F*": "F to 1 Pt"}, "along_the_path": {"before": {"eV_against_the_top_on_the_structures_mesh": -1.22, "parting_Al1–F10_Å": 1.69, "bonded": "Al to 2 Pt; C to 1 Pt"}, "top": {"eV_against_the_top_on_the_structures_mesh": 0.0, "parting_Al1–F10_Å": 3.02, "bonded": "Al to 3 Pt; C to 1 Pt; F to 1 Pt"}, "after": {"eV_against_the_top_on_the_structures_mesh": 0.0, "parting_Al1–F10_Å": 3.33, "bonded": "Al to 3 Pt; C to 1 Pt; F to 1 Pt"}}, "at_the_top": {"bonds_to_the_slab_Å": {"Al1–Pt(s)": [2.41, 2.5, 2.57], "C2–Pt(s)": [2.12], "F10–Pt(s)": [2.02]}, "own_bonds_Å": {"Al1–C2": 2.55, "Al1–C6": 1.95}, "bader_charge_e": 0.82, "bader_charges_e": {"Al1": 2.14, "C2": -0.21, "C6": -0.72, "F10": -0.61}, "work_function_eV": {"clean": 5.95, "with_it": 5.57}, "d_band_centre_of_the_bonded_atoms_when_clean_eV": -2.18, "largest_move_of_a_slab_atom_Å": 0.28, "wavenumbers_cm-1": "11i 69 81 91 107 126 166 170 177 209 270 414 462 648 653 672 746 792 1163 1186 1374 1391 1396 1423 2901 2945 2974 3008 3029 3031", "structure_Å": "Al1 0.00 0.00 1.92; C2 0.63 2.44 2.30; H3 0.89 3.51 2.32; H4 1.44 1.89 2.80; H5 -0.35 2.35 2.81; C6 -0.15 -0.47 3.80; H7 0.83 -0.37 4.29; H8 -0.87 0.17 4.32; H9 -0.48 -1.51 3.88; F10 2.98 0.49 2.09; Pt(s) -1.70 0.12 0.09; Pt(s) 0.93 -1.07 -0.02; Pt(s) 0.55 1.88 0.26; Pt(s) 3.15 0.67 0.09"}}, "notes": ["Al(CH3)2* has no energy, as it relaxed to Al(CH3)* + CH3*.", "No barrier was sought between the gas and its adsorbed state."], "run_times": ["a search for a fragment's poses with the learned potential PET-MAD (86 atoms): 1,066 s on 16 vCPUs (Intel Xeon).", "a search for a step's saddles with the learned potential PET-MAD, 2 runs (86 atoms): 779 to 2,037 s each on 16 vCPUs (AMD EPYC).", "rev-vdW-DF2 search for a saddle and its ends in our DFT code, with the learned potential PET-MAD choosing the steps, 5 runs (86 atoms): 372 to 1,600 s each on 16 vCPUs (AMD EPYC, Intel Xeon).", "rev-vdW-DF2 relaxation of a slab in our DFT code (76 atoms): 85 s on 16 vCPUs (Intel Xeon).", "rev-vdW-DF2 single point on a slab in our DFT code, with a search for lower electronic states, 3 runs (76 to 86 atoms): 26 to 488 s each on 16 vCPUs (AMD EPYC).", "r²SCAN+rVV10 single point on a slab in our DFT code, with a search for lower electronic states, 2 runs (76 to 86 atoms): 201 to 288 s each on 16 vCPUs (AMD EPYC).", "optB88-vdW single point on a slab in our DFT code, with a search for lower electronic states, 2 runs (76 to 86 atoms): 106 to 136 s each on 16 vCPUs (AMD EPYC).", "RPBE single point on a slab in our DFT code, with a search for lower electronic states, 2 runs (76 to 86 atoms): 68 to 88 s each on 16 vCPUs (AMD EPYC, Intel Xeon).", "searches for saddles and their ends with a learned potential, and not DFT (86 atoms): 5 s on one shared H100.", "rev-vdW-DF2 force constants of an adsorbate by finite differences in our DFT code, 2 runs (86 atoms): 671 to 701 s each on 16 vCPUs (AMD EPYC)."]}